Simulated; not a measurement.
{"formula": "Cu2InRuO6", "space_group": "C2/c", "property": "orbital make-up of the electronic states", "method": {"name": "r²SCAN+U (U = 3 eV on Cu), with Löwdin's projections of the states", "program": "our DFT code", "known_error": "In our tests on eleven compounds of Cr to Ni, VASP's U, which acts on other orbitals than our DFT code's, gave the d states 1 to 9 points more of the valence edge, in one made the lowest empty state another band's, and moved the d states' centre up by up to 0.4 eV and the anion's p down by up to 0.6 in the five where those were compared, while another choice of orbitals often changes a share by 10 to 60% of itself."}, "notes": ["Our DFT code projects the states on free atoms' orbitals, made orthogonal by Löwdin's method, and our own script averages over energy, so counts and shares are approximate.", "A shell's centre is the mean energy of the middle 80% of its filled states, over all its element's atoms, and its marks are the means around their 10% and 90% points. Its count includes its share of the bonds, so a formally empty shell has one too.", "What a shell has below the lowest energy that is counted, as in the 2s bands of N, O and F, is left out, so its count can be short.", "Energies are from the valence-band top, and states are counted down to −12 eV, or −17 for In 5s. A shell may have gaps between its marks, so its centre is a mean and needn't be a level. Weight in a distant band can pull a mark far out, and the centre too.", "The U lowers the filled states of the shell that it acts on and raises the empty ones, so these figures depend on its size.", "The shares of the highest filled and the lowest empty state are means over any states that are degenerate with them. Those within 0.3 eV can differ, since a flatter band nearby can outweigh that state.", "The rest of the states lies in shells that aren't named, such as most elements' outer s, or in no orbital, as between the atoms. Most metals' empty p shells aren't projected on, so their neighbours' counts and shares take in part of that weight.", "These states are calculated without spin–orbit coupling, which would split In 5p.", "The remaining notes are on the crystal's structure and ground state.", "r²SCAN+U can choose the wrong magnetic order, or give one to a crystal that really has none.", "Where Cu is beyond divalent, the gap and the moments can be false: r²SCAN with a U gave both to LaCuO₃, whose films are paramagnetic metals (Wang et al., arXiv:2504.07369, 2025)."], "caution": "The crystal's structure or ground state is in some doubt; see the notes after the results.", "structure": {"cell": {"a": 9.834, "b": 8.85, "c": 5.488, "beta": 95.74}, "sites": [["Cu", "8f", 0.1949, 0.0942, 0.2706], ["In", "4e", 0, 0.4072, 0.25], ["Ru", "4e", 0, 0.7836, 0.25], ["O", "8f", 0.1063, 0.2393, 0.0645], ["O", "8f", 0.1089, 0.3988, 0.6162], ["O", "8f", 0.1233, 0.0855, 0.6279]], "relaxed_in": "r²SCAN+U (U = 3 eV on Cu)", "starting_structure": "a calculated one from the Alexandria database"}, "values": {"filled_shells": {"Cu 3d": {"electrons_per_atom": 9.2, "centre_eV": -3.78, "lower_mark_eV": -6.0, "upper_mark_eV": -1.6}, "In 5s": {"electrons_per_atom": 0.5, "centre_eV": -5.71, "lower_mark_eV": -7.1, "upper_mark_eV": -2.9}, "In 5p": {"electrons_per_atom": 0.7, "centre_eV": -4.4, "lower_mark_eV": -6.6, "upper_mark_eV": -1.9}, "Ru 4d": {"electrons_per_atom": 5.5, "centre_eV": -4.54, "lower_mark_eV": -6.9, "upper_mark_eV": -0.8}, "O 2p": {"electrons_per_atom": 4.9, "centre_eV": -3.66, "lower_mark_eV": -6.5, "upper_mark_eV": -1.2}}, "shares_within_0.3_eV_of_the_valence_band_top_percent": {"O 2p": 56, "Ru 4d": 28, "Cu 3d": 12, "the rest": 3}, "shares_within_0.3_eV_of_the_conduction_band_bottom_percent": {"Cu 3d": 42, "O 2p": 27, "Ru 4d": 25, "In 5p": 1, "In 5s": 1, "the rest": 5}, "shares_of_the_highest_filled_state_percent": {"O 2p": 59, "Ru 4d": 29, "Cu 3d": 9, "the rest": 2}, "shares_of_the_lowest_empty_state_percent": {"Cu 3d": 56, "O 2p": 26, "Ru 4d": 10, "In 5s": 1, "In 5p": 1, "the rest": 5}}, "ground_state": {"method": "r²SCAN+U", "program": "our DFT code", "energy_above_hull_meV_per_atom": 115, "magnetic_order": "antiferromagnetic"}, "notes_on_the_results": {"notes": ["The remaining notes are on the crystal's structure and ground state.", "The electrons with a U may settle in several states, and this is the lowest that a search found in this cell.", "The crystal has moments on Ru, which has no U, and in our tests on such compounds the gap in r²SCAN+U was typically a third of HSE06's.", "The ground state leaves out spin–orbit coupling, which is strong on Ru, and can change or remove the moments, and with them the order and any gap."]}, "run_times": {"this_property": ["Our DFT code, r²SCAN+U single point with density of states (40 atoms, 72 k-points, 420-point k-mesh for the density of states, spin-polarised): 3.3 min on 16 vCPUs (AMD EPYC)."]}}